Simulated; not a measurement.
{"formula": "Cu3Sn", "space_group": "Pmmn", "property": "dilute substitutional solute", "of": {"solute": "Mo"}, "method": {"name": "r²SCAN supercell, relaxed in a fixed cell and corrected for its strain", "program": "dft", "known_error": "In pure non-magnetic metals, plain r²SCAN missed 22 measured heats of solution by 0.13 eV on average and up to 0.5, 32 changes of volume by 0.6 Å³ and up to 3.8, with transition metals' the worst, and 18 bindings with a vacancy by 0.07 eV and up to 0.2, and all three heats at saturation were 0.3 to 0.7 eV too high; no compound was checked."}, "notes": ["One atom of Mo took the place of one of Cu or Sn in a supercell of 64 atoms that repeats every 10.2 Å, and the atoms were relaxed in the fixed cell. Each of three unlike sites was calculated.", "An element's sites are numbered in the order in which the structure lists them.", "The values leave out spin–orbit coupling.", "The remaining notes are on the crystal's structure and ground state.", "r²SCAN puts grey tin, the reference for Sn, about 0.1 eV per atom too far below white tin, the metal (against the real difference in Mehl et al., arXiv:2010.07168). So a metal's formation energy can be about 0.1 eV too high for each Sn atom, as our fit to measured intermetallics also finds, with a wide scatter. That changes its energy above the hull only where elemental Sn is a competing phase."], "caution": "The crystal's structure or ground state is in some doubt; see the notes after the results.", "values": {"replaces": "Cu", "site": ["Cu", "4e", 0.25, 0.503, 0.6553], "heat_of_solution_from_its_element_eV": 1.53, "chemical_potential_of_the_replaced_atom_for_that_heat_from_its_element_eV": 0.0, "heat_of_solution_at_saturation_eV": 1.53, "change_of_volume_Å3_per_solute_atom": 5.6}, "structure": {"origin_choice": 2, "cell": {"a": 4.288, "b": 5.46, "c": 4.792}, "sites": [["Cu", "2a", 0.25, 0.25, 0.201], ["Cu", "4e", 0.25, 0.503, 0.6553], ["Sn", "2b", 0.25, 0.75, 0.1578]], "relaxed_in": "r²SCAN", "starting_structure": "a calculated one from the Materials Project"}, "ground_state": {"method": "r²SCAN", "program": "dft", "energy_above_hull_meV_per_atom": 32, "magnetic_order": "none"}, "notes_on_the_results": {"notes": ["Its heat of solution on Cu2 is 1.53 eV, counted from bcc Mo (space group Im-3m). By these energies the host lies above a mixture of other phases, and so can't grow in equilibrium. The conditions that those would set stand in for its growth, with a chemical potential, counted from the element at 0 K, of 0.00 eV for Cu. The heat would be 1.64 eV on Cu1 and 1.97 eV on Sn. None of the compounds of Mo that were calculated would form first in that growth, so the heat at saturation is the same. The higher the heat at saturation, the less dissolves. The host lies 32 meV per atom above its competing phases of other formulas, and is taken as level with them for the chemical potentials, which is a convention: setting them by the host and some of those phases could move a heat by many times that much.", "With the Mo on Cu2, relaxing moves the nearest atoms: 8 Cu by 0.05 Å outwards on average; 4 Sn by 0.03 Å outwards on average. The Mo ends 0.07 Å off the site, and as nearest neighbours has 8 Cu at 2.65 to 2.90 Å and 4 Sn at 2.72 to 2.80 Å. By the cell's stress and the host's bulk modulus, each atom of Mo would swell the crystal by 5.6 Å³, or 40% of a mean atom's volume. The Mo has next to no moment.", "On Cu1 the Mo would change the volume by +5.9 Å³, has a moment of 0.65 μB, and has 8 Cu at 2.71 to 2.89 Å and 4 Sn at 2.73 to 2.77 Å. On Sn it would change the volume by −4.5 Å³, has a moment of 1.42 μB, and has 12 Cu at 2.67 to 2.71 Å.", "No site between the atoms was calculated. Each cell was relaxed again after the Mo had been pushed 0.3 Å off its place, so that no symmetry could hold it. That gained no more than 0.02 eV. A lower form may still have been missed. Zero-point motion and the entropy of vibrations are left out.", "The remaining notes are on the crystal's structure and ground state.", "Another structure of this formula, one from the Materials Project in space group P6_3/mmc, lies 5 meV per atom below the crystal."]}, "run_times": {"this_property": ["Choice of a supercell: 2 s on 16 vCPUs (Intel Xeon).", "r²SCAN single point (8 atoms, 1,512 k-points): 27 s on 4 vCPUs (Intel Xeon 6975P-C).", "r²SCAN single point, 8 runs: from 12 s (8 atoms, 1,512 k-points) to 19 min (64 atoms, 189 k-points, spin-polarised) on 16 vCPUs, summing to 38 min.", "r²SCAN relaxation in a fixed cell, 11 runs (64 atoms, 3×3×3 k-mesh): from 58 s (5 steps) to 6.0 min (spin-polarised, 5 steps) on 16 vCPUs (AMD EPYC), summing to 27 min.", "Together these used 17 vCPU-hours.", "Its runs, timed or not, include those on the perfect crystal, but not any shared ones behind its elements' energies and its competing phases."]}}